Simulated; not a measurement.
{"formula": "B4C", "space_group": "R-3m", "property": "the band gap in LAK, TASK, mTASK or HLE17, semilocal stand-ins for a hybrid", "method": {"name": "a meta-GGA made for gaps, starting from the crystal as relaxed in r²SCAN", "program": "VASP 6.6.1", "settings": {"functional": "LAK"}, "run_in": "LAK", "in_general": "Each meta-GGA is self-consistent on the ground state's structure and magnetic order, without spin–orbit coupling. In our tests against measured gaps, mean errors for s–p semiconductors and wide-gap insulators were: TASK +0.1 and −0.5 eV, mTASK +0.4 and +0.5, LAK −0.2 and −2.4, HLE17 −0.3 and −1.7, and r²SCAN −0.6 and −2.5. All were low for oxides with empty d shells, and TASK averaged −0.7 in oxides and fluorides. VASP gives the levels, and our own scripts find the band edges. Any check in GPAW calls Libxc through a wrapper of our own for LAK and HLE17, and makes some of its PAW files afresh.", "caveats": ["This is the ideal B₁₂(CCC) structure that was first published. Real boron carbide has mostly B₁₁C icosahedra and C–B–C chains, and a model of that is calculated apart."]}, "structure": {"cell": {"a": 5.632, "c": 12.076}, "sites": [["B", "18h", 0.1079, 0.8921, 0.3861], ["B", "18h", 0.166, 0.834, 0.1404], ["C", "3a", 0, 0, 0], ["C", "6c", 0, 0, 0.1098]], "relaxed_in": "r²SCAN", "starting_structure": "a calculated one from the Materials Project"}, "values": {"band_gap_in_LAK_in_eV": 1.96, "excess_of_the_least_direct_gap_over_the_band_gap_in_LAK_in_eV": 0.04}, "notes_on_the_results": {"notes": ["Band gap in LAK, by VASP, on the structure that r²SCAN gave: 1.96 eV, indirect, from a point near k = (0.33, 0, 0.29) to a point near k = (0.54, 0, 0.17). At their nearest, the two edges' k-points lie 0.28 Å⁻¹ apart. The least direct gap is 2.00 eV, at the zone-boundary point k = (0.5, 0, 0.5). Here k is in the reciprocal axes of the conventional cell.", "Band gap in r²SCAN itself, by our DFT code in the ground state: 1.79 eV, indirect, from a point near k = (0.33, 0, 0.29) to a point near k = (0.54, 0, 0.17)."]}, "run_times": {"this_calculation": ["VASP, LAK ground state and band-edge search (15 atoms, 80 k-points): 3.4 min on 16 vCPUs (Intel Xeon)."]}}